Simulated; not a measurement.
{"formula": "Ti4Zn3In", "space_group": "P4/mmm", "property": "magnetic ordering temperature, exchange couplings and magnons", "method": {"name": "r²SCAN linear response, with a classical Monte Carlo", "program": "The DFT code and UppASD 6.0.2"}, "notes": ["The spins are turned slightly, with all the electrons free to relax, and the energy is mapped on E = −Σ J e·e over pairs of unit vectors, so a positive J favours parallel spins.", "The Curie–Weiss temperature is much rougher than an ordering temperature, and can have the wrong sign where couplings compete.", "A coupling's neighbours are the number of such pairs that an atom of its first site has, on average.", "The remaining notes are on the crystal's structure and ground state.", "r²SCAN can give a metal moments that are too large, or that the real one lacks, and can choose the wrong order."], "caution": "Some of these results are doubtful; see the notes after them.", "values": {"neel_temperature_K": 199, "mean_field_temperature_K": 350, "curie_weiss_temperature_K": 288, "model_keeps_the_order": true, "magnon_bandwidth_meV": 460, "fastest_magnon_speed_km_per_s": 18, "mean_spins_with_what_they_induce_μB": {"Ti": 1.01}, "chief_couplings": [{"pair": "Ti–Ti", "distance_Å": 2.83, "neighbours": 4, "spins": "parallel", "J_meV": 27.0}, {"pair": "Ti–Ti", "distance_Å": 3.84, "neighbours": 1, "spins": "parallel", "J_meV": 9.0}, {"pair": "Ti–Ti", "distance_Å": 4.0, "neighbours": 4, "spins": "parallel", "J_meV": -7.5}, {"pair": "Ti–Ti", "distance_Å": 4.32, "neighbours": 1, "spins": "opposed", "J_meV": -5.7}, {"pair": "Ti–Ti", "distance_Å": 4.77, "neighbours": 4, "spins": "parallel", "J_meV": -2.1}, {"pair": "Ti–Ti", "distance_Å": 5.66, "neighbours": 4, "spins": "parallel", "J_meV": 2.6}]}, "structure": {"cell": {"a": 4.003, "c": 8.163}, "sites": [["Ti", "4i", 0, 0.5, 0.2355], ["Zn", "1a", 0, 0, 0], ["Zn", "1b", 0, 0, 0.5], ["Zn", "1c", 0.5, 0.5, 0], ["In", "1d", 0.5, 0.5, 0.5]], "relaxed_in": "r²SCAN", "starting_structure": "a calculated one from the Alexandria database"}, "ground_state": {"method": "r²SCAN", "program": "dft", "energy_above_hull_meV_per_atom": 0, "magnetic_order": "antiferromagnetic"}, "notes_on_the_results": {"notes": ["In this calculation it is a metal.", "All of one atom's couplings add up to: Ti +90.5 meV. In such a sum each counts as positive where it favours this order. The model fades them out between 12 and 24 Å, and each sum is of the faded ones, though the chief couplings are given whole. In the model, parallel spins lie 8.1 meV per spin above this order, with the structure held.", "In the model this order is stable against every small turn, so no spiral, canting or other order lies lower.", "Moments this small change their size as they turn, which the model leaves out, so the temperatures may be wrong by a factor of two or more. Couplings that oppose this order cancel 48% of those that favour it. The Monte Carlo's figure is sensitive to errors in that share.", "The magnons are from linear spin-wave theory without anisotropy. The long waves' speed in the slowest direction couldn't be settled. The higher magnons would be broadened by the electrons' spin flips. The model holds these small moments at a fixed size, so its magnons may be far off.", "The response is on a k-mesh of 432 points, with a smearing of 0.1 eV.", "A metal's distant couplings converge slowly. In our test on 142 metals of up to 16 atoms, by the force theorem, a k-mesh 1.5 times as fine, with the couplings faded out by 36 Å, changed the mean-field temperature by a median 1%. It changed those stiffnesses and magnon speeds that we would give as values by a median 3%, and one in ten by over 14%, and it reversed the order's stability against small turns in 9 of the metals."]}, "run_times": {"this_property": ["r²SCAN single point (16 atoms, 64 k-points, spin-polarised, light settings): 12 s on 4 vCPUs (AMD EPYC).", "r²SCAN single point with exchange couplings (16 atoms, 432 k-points, spin-polarised): 19 min on 16 vCPUs (Intel Xeon).", "UppASD, classical Heisenberg Monte Carlo temperature scan with the model's ground state and spin waves (8 spins and 7,064 couplings per cell, supercells of some thousands of spins): 7.5 min on 4 vCPUs (Intel Xeon).", "Together these used 5.5 vCPU-hours."]}}